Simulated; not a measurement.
{"formula": "BaFeC", "space_group": "P4/nmm", "property": "a calculation that gave no result", "of": {"calculation": "the spins' linear response", "settings": {"transition": "Néel", "functional": "r2SCAN"}}, "method": {"name": "the spins' linear response, for the crystal as relaxed in r²SCAN+rVV10", "program": "dft"}, "notes": ["The remaining notes are on the crystal's structure and ground state.", "r²SCAN puts the magnetic metals Cr, Fe and Co too low in energy beside many of their compounds, so one that has been made can seem unstable, most of all where that element is among its competing phases.", "r²SCAN+rVV10 can give a metal moments that are too large, or that the real one lacks, and can choose the wrong order."], "structure": {"origin_choice": 2, "cell": {"a": 3.571, "c": 9.58}, "sites": [["Ba", "2c", 0.25, 0.25, 0.2796], ["Fe", "2a", 0.75, 0.25, 0], ["C", "2c", 0.25, 0.25, 0.9172]], "relaxed_in": "r²SCAN+rVV10", "starting_structure": "a calculated one from the Alexandria database"}, "ground_state": {"method": "r²SCAN+rVV10", "program": "dft", "energy_above_hull_meV_per_atom": 177, "magnetic_order": "antiferromagnetic"}, "notes_on_the_results": {"notes": ["The calculation in r²SCAN gave no ordering temperature. The response couldn't be completed, as happens where a moment dies on the finer mesh or the state is unstable, so there are no values."]}, "run_times": {"this_calculation": ["r²SCAN single point (6 atoms, 128 k-points, spin-polarised, light settings): 15 s on 4 vCPUs (Intel Xeon).", "r²SCAN single point with exchange couplings, stopped by an error (6 atoms, 1,000 k-points, spin-polarised): 2.8 min on 16 vCPUs (Intel Xeon).", "Together these used 46 vCPU-minutes."]}}